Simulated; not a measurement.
{"formula": "Ni7AlSn2As2", "space_group": "I4/mmm", "property": "orbital make-up of the electronic states", "method": {"name": "r²SCAN, with Löwdin's projections of the states", "program": "our DFT code", "known_error": "In our tests on 61 crystals, our DFT code and VASP agreed within 0.05 eV on a centre and 1 point on a share nine times in ten, but another choice of orbitals often changes a share by 10 to 60% of itself, and typically moves a centre by 0.1 eV, or by 0.3 for an early metal's d and 0.7 for a metal's p."}, "notes": ["Our DFT code projects the states on free atoms' orbitals, made orthogonal by Löwdin's method, and our own script averages over energy, so counts and shares are approximate.", "A shell's centre is the mean energy of the middle 80% of its filled states, over all its element's atoms, and its marks are the means around their 10% and 90% points. Its count includes its share of the bonds, so a formally empty shell has one too.", "Energies are from the Fermi level, and states are counted down to −12 eV, or −17 for Al 3p, Sn 5s, Sn 5p, As 4s and As 4p. A shell may have gaps between its marks, so its centre is a mean and needn't be a level. Weight in a distant band can pull a mark far out, and the centre too.", "Densities of states are of both spins, and are converged to about 5%, except beside narrow peaks and in dips. Those at the Fermi level are averaged over about 0.1 eV, so beside a steep edge they take in its tail.", "The rest of the states lies in shells that aren't named, such as most elements' outer s, or in no orbital, as between the atoms. Most metals' empty p shells aren't projected on, so their neighbours' counts and shares take in part of that weight.", "These states are calculated without spin–orbit coupling, which would split Sn 5p."], "values": {"filled_shells": {"Ni 3d": {"electrons_per_atom": 8.9, "centre_eV": -1.94, "lower_mark_eV": -3.7, "upper_mark_eV": -0.7}, "Al 3p": {"electrons_per_atom": 2.5, "centre_eV": -3.99, "lower_mark_eV": -6.8, "upper_mark_eV": -1.3}, "Sn 5s": {"electrons_per_atom": 1.6, "centre_eV": -7.18, "lower_mark_eV": -10.1, "upper_mark_eV": -2.6}, "Sn 5p": {"electrons_per_atom": 2.6, "centre_eV": -3.33, "lower_mark_eV": null, "upper_mark_eV": -0.8}, "As 4s": {"electrons_per_atom": 1.7, "centre_eV": -11.35, "lower_mark_eV": -12.4, "upper_mark_eV": -5.6}, "As 4p": {"electrons_per_atom": 3.6, "centre_eV": -3.69, "lower_mark_eV": -5.7, "upper_mark_eV": -0.9}}, "states_at_the_fermi_level_per_eV_per_atom": 0.39, "mean_states_per_eV_per_atom_in_ranges_from_the_fermi_level": {"−1.5 to 0 eV": 1.43, "−0.3 to 0 eV": 0.6, "0 to 0.3 eV": 0.29, "0 to 1.5 eV": 0.38}, "shares_at_the_fermi_level_percent": {"Ni 3d": 60, "As 4p": 12, "Sn 5p": 11, "Sn 5s": 4, "Al 3p": 3, "As 4s": 1, "the rest": 9}, "states_at_the_fermi_level_per_eV_per_atom_of_its_element": {"Ni 3d": 0.4, "Al 3p": 0.12, "Sn 5s": 0.09, "Sn 5p": 0.26, "As 4s": 0.018, "As 4p": 0.29}}, "structure": {"cell": {"a": 3.539, "c": 28.867}, "sites": [["Ni", "2a", 0, 0, 0], ["Ni", "4e", 0, 0, 0.1923], ["Ni", "8g", 0, 0.5, 0.0615], ["Al", "2b", 0, 0, 0.5], ["Sn", "4e", 0, 0, 0.2873], ["As", "4e", 0, 0, 0.1124]], "relaxed_in": "r²SCAN", "starting_structure": "a calculated one from the Alexandria database"}, "ground_state": {"method": "r²SCAN", "program": "our DFT code", "energy_above_hull_meV_per_atom": 76, "magnetic_order": "none"}, "notes_on_the_results": {"notes": ["Part of Sn 5p lies far down, among the s bands, which pull its lower mark down to −7.9 eV, so that isn't given as a value.", "Within 1.5 eV of the Fermi level the density of states, per eV and atom and averaged over about 0.1 eV, is highest (2.32) at −1.30 eV. It stays above half of that from −2.73 to −0.63 eV, which reaches beyond those 1.5 eV. Within 1.5 eV of the Fermi level it is lowest (0.27) at +0.25 eV."]}, "run_times": {"this_property": ["Our DFT code, r²SCAN single point with density of states (12 atoms, 10×10×10 k-mesh, 19×19×19 k-mesh for the density of states): 65 s on 16 vCPUs (Intel Xeon)."]}}